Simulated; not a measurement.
{"subject": "Diffusion of one Ru adatom on Ta(110) with Pb in a quarter of its top layer", "series": ["Adatoms on Ta(110) with Pb in a quarter of its top layer, in which the adatom changes", "Ru adatoms on Ta(110), with a solute in a quarter of its top layer, in which the solute changes"], "substrate": "The cell has Pb₄Ta₆₀ and one adatom, in 11.41 × 11.41 Å at 109°, and is 22.5 Å high. It was cut from the bcc crystal (a = 3.294 Å in r²SCAN+rVV10), with close-packed rows along x, and its lowest 32 atoms are held. The added element's arrangement is a chosen model, p(2×2), and wasn't compared with others, such as mixed, clustered or misfitted ones. The clean slab was relaxed in each semilocal method, also from one random shake, which found nothing lower by over 0.02 eV. No other reconstruction was tried, whatever the real face does.", "method": {"r²SCAN+rVV10": "Plane-wave PAW in the DFT code, with a cutoff of 450 eV (the middle of a smooth one), 3 × 3 k-points centred on Γ, Gaussian smearing of 0.15 eV extrapolated to zero, and a dipole correction. Spin is collinear, with a free moment. Each site and saddle is converged to 0.03 eV/Å on DFT's own forces, and each saddle's DFT curvature along its path is negative or nearly zero, unless a doubt says otherwise. Forces had an SCF tolerance of 1e-6 eV an atom, which is looser than the default. Each energy had the default, and the program's search for lower electronic states.", "PBEsol": "Converged in the same way at its own lattice constant (-0.4%), with a cutoff of 420 eV. Its points began at r²SCAN+rVV10's, and it had no search of its own for other sites or paths.", "RPBE": "Converged in the same way at its own lattice constant (+1.4%), with a cutoff of 420 eV. r²SCAN+rVV10's points didn't give its barriers, so it had a search of its own, from those paths.", "search": "The learned potential PET-MAD-S v1.6.0, corrected to this case's 48 r²SCAN+rVV10 points, proposed the structures. From 13 unlike places it found 2 sites and traced 13 paths between sites, and 2 exchanges with one surface atom, of which DFT followed the lowest if it came within about 0.6 eV of the hops. Every energy here is DFT's, but which sites a saddle joins, and the stability of each point in other directions, rest on that corrected potential.", "left_out": "The energies have no zero-point or thermal part, and no spin–orbit coupling. The cell is neutral, and the surface has no defects but those named."}, "known_errors": ["No measurement on a strained, capped, alloyed or partly covered metal was compared. Against 87 measured barriers on flat faces, mostly of metals, r²SCAN+rVV10's median error is 26% (0.08 eV), more often too high than too low, which misses our mark of 20%. Between cases that share an adatom or a substrate and differ by over 0.1 eV, it has the right order in 169 of 186 pairs, with a mean error of 47% of the mean difference. The measurements have errors too, and those of different laboratories sometimes differ severalfold. On the 67 that all three have, the median errors are 25% in r²SCAN+rVV10, 26% in PBEsol and 19% in RPBE.", "Against 26 measured adsorption energies of metal atoms, nearly all on metals, r²SCAN+rVV10's median error is 26% (0.53 eV; always guessing the measured median gives 15%), and it binds too strongly in 21. That misses our mark of 10%.", "A harder search from other starts, begun on another potential, was made for 24 random cases of this sort. It changed none of 31 barriers by over 0.03 eV, and 2 more had a value in only one of the searches. Rearranged structures are only met by chance, and it met one over 0.1 eV below the usual search's lowest in 1 of those cases. In one its lowest site was 1.6 eV (20%) higher.", "In 15 random cases on flat metals, two more layers with a finer k-mesh and more vacuum changed barriers by a mean of 0.01 eV (2% of their mean size) and at most 0.03 eV, and adsorption energies by a mean of 0.04 eV (1% or less of their mean size) and at most 0.14 eV. In 1 case the larger cell gave no barrier. In one more the two cells' lowest sites were unlike structures, 2.8 eV apart.", "In 11 random cases on flat metals, a wider cell changed barriers by a mean of 0.01 eV (3% of their mean size) and at most 0.07 eV, and adsorption energies by a mean of 0.04 eV (1% of their mean size) and at most 0.11 eV. In one more the two cells' lowest sites were unlike structures, 1.1 eV apart."], "meanings": "An adsorption energy is from the clean slab and the free atom, and is negative where the atom binds. A barrier for hopping is the highest saddle on the lowest route that was found from the adatom's lowest site to a copy of it, less that site's energy. A structure counts as rearranged, and not as a site, if an atom of the slab has left its place, or if the adatom lies over 2 Å below where it would touch the slab from above (by covalent radii). In an exchange the adatom takes a surface atom's place, and that atom becomes the adatom. Its barrier also counts from the lowest site.", "doubts": ["Some of these results are doubtful; see the notes after them."], "energies_eV": {"barrier for hopping, in the easiest direction": {"r²SCAN+rVV10": 1.549, "PBEsol": 1.666, "RPBE": 1.469}, "barrier for exchange with a surface atom": {"r²SCAN+rVV10": 0.937, "PBEsol": 0.859, "RPBE": 0.709}, "adsorption energy": {"r²SCAN+rVV10": -6.141, "PBEsol": -7.105, "RPBE": -5.749}, "energy after an exchange, from the adatom's lowest site": {"r²SCAN+rVV10": -1.415}}, "agreement_between_methods": ["The barrier for hopping spans 0.197 eV among these 3 methods, or 13% of their mean size.", "The adsorption energy spans 1.356 eV among these 3 methods, or 21% of their mean size.", "Of the easiest hop and exchange, exchange is lower in r²SCAN+rVV10, PBEsol and RPBE.", "They agree on the sign of each energy that more than one of them gives."], "rates_per_second": {"about": "At 25, 100, 250 and 400 °C, for crossing one copy of that saddle from the site that its barrier counts from, by transition-state theory with no tunnelling or recrossing. Every method takes r²SCAN+rVV10's prefactors, which treat the adatom alone, on a held slab, as a quantum harmonic oscillator. The prefactors haven't been checked against measurements, and an error of 0.1 eV in a barrier changes a rate 49-fold at 25 °C and 5.6-fold at 400 °C.", "hopping, in the easiest direction": {"prefactor": "2.6e12, 2.6e12, 2.6e12, 2.6e12 (from vibrations of 3.4, 3.6 and 6.7 THz at the site, and 4.8 and 6.5 THz across the saddle)", "r²SCAN+rVV10": "1.7e-14, 3.1e-9, 3.1e-3, 6.5e0", "PBEsol": "1.8e-16, 8.1e-11, 2.3e-4, 8.6e-1", "RPBE": "3.8e-13, 3.7e-8, 1.8e-2, 2.6e1", "fastest_over_slowest": "2.1e3, 4.6e2, 79, 30"}, "exchange with a surface atom": {"prefactor": "2.6e12, 2.6e12, 2.6e12, 2.6e12 (assumed to be that for hopping in the easiest direction, so these rates may be tenfold off or more)", "r²SCAN+rVV10": "3.7e-4, 5.7e-1, 2.4e3, 2.5e5", "PBEsol": "7.8e-3, 6.4e0, 1.4e4, 9.5e5", "RPBE": "2.7e0, 6.8e2, 3.8e5, 1.3e7", "fastest_over_slowest": "7.1e3, 1.2e3, 1.6e2, 51"}}, "routes_in_r²SCAN+rVV10": {"barrier for hopping, in the easiest direction": "Routes of this height span the whole plane. On the corrected potential one of them has 3 moves, of 2.2, 0.2 and 3.4 Å, and advances by (-1.9, 5.4) Å. A move of under 0.3 Å is the surface's own rearrangement, such as a dimer's flip.", "barrier for exchange with a surface atom": "On the corrected potential the Pb atom that is pushed out ends 4.3 Å from where the adatom was."}, "sites_and_saddles_in_r²SCAN+rVV10": {"lowest site": {"place": "0.2 Å from a threefold site", "nearest_neighbours_A": "1 Ta at 2.45, 2 Ta at 2.47", "height_over_the_clean_slab's_outermost_atom_A": 1.03, "most_displaced_atom_of_the_slab": "Ta, by 0.16 Å", "adatom's_Bader_charge_e": -0.87, "adatom's_Hirshfeld_moment_muB": 0.0, "change_in_the_work_function_eV": -0.11, "atoms_around_the_adatom_A": "Ru 0.00 0.00 0.00; Ta 1.54 -1.09 -1.56; Ta -1.36 -1.09 -1.74; Ta 0.58 1.65 -1.74; Pb -2.32 1.64 -0.96; Pb 3.46 1.73 -1.02; Pb -0.48 -3.84 -1.02; Ta -0.46 0.32 -3.99"}, "saddle of the hop": {"energy_over_the_lowest_site_eV": 1.549, "nearest_neighbours_A": "1 Ta at 2.27", "height_over_the_clean_slab's_outermost_atom_A": 1.01, "most_displaced_atom_of_the_slab": "Pb, by 0.86 Å", "adatom's_Bader_charge_e": -0.75, "adatom's_Hirshfeld_moment_muB": 0.0, "change_in_the_work_function_eV": -0.01, "adatom's_rough_share_of_the_motion_along_the_path": 0.91, "atoms_around_the_adatom_A": "Ru 0.00 0.00 0.00; Ta 1.36 -0.22 -1.80; Pb -2.41 0.25 -0.99; Ta 0.06 2.33 -1.49; Ta -0.83 -2.22 -1.63; Ta 2.09 -2.92 -1.57; Pb 3.96 -0.87 -0.62; Ta -0.81 1.17 -3.86"}, "saddle of the exchange": {"energy_over_the_lowest_site_eV": 0.937, "nearest_neighbours_A": "1 Ta at 2.34, 1 Ta at 2.48, 1 Ta at 2.55, 1 Pb at 2.67, 1 Ta at 2.69", "height_over_the_clean_slab's_outermost_atom_A": -0.02, "most_displaced_atom_of_the_slab": "Pb, by 1.44 Å, with its neighbours 1 Ta at 2.82, 1 Ta at 2.88, 1 Ta at 2.91, 1 Ta at 3.25, 1 Ta at 3.36 Å", "adatom's_Bader_charge_e": -1.17, "adatom's_Hirshfeld_moment_muB": 0.0, "change_in_the_work_function_eV": 0.17, "adatom's_rough_share_of_the_motion_along_the_path": 0.69, "atoms_around_the_adatom_A": "Ru 0.00 0.00 0.00; Ta -1.97 -1.09 -0.65; Ta 1.36 1.99 -0.60; Ta -1.58 1.93 -0.54; Pb 2.50 -0.81 0.45; Ta 0.18 0.30 -2.66; Ta 0.25 -3.17 -0.67; Ta -2.60 0.36 -2.95; Ta 1.27 -2.32 -2.97; Ta -1.58 -2.41 -2.95; Ta 3.07 0.27 -2.78"}, "end of the exchange": {"energy_over_the_lowest_site_eV": -1.415, "nearest_neighbours_A": "2 Ta at 2.61, 2 Ta at 2.64, 2 Ta at 2.83, 1 Pb at 2.85, 1 Ta at 3.11", "height_over_the_clean_slab's_outermost_atom_A": -0.81, "most_displaced_atom_of_the_slab": "Pb, by 2.13 Å, with its neighbours 1 Ru at 2.85, 2 Ta at 2.98 Å", "place": "in the place of the atom that it pushed out", "adatom's_Bader_charge_e": -1.38, "adatom's_Hirshfeld_moment_muB": 0.0, "change_in_the_work_function_eV": 0.09, "atoms_around_the_adatom_A": "Ru 0.00 0.00 0.00; Ta -2.60 -0.10 0.13; Ta -0.78 2.49 0.13; Ta -0.88 -1.39 -2.07; Ta 1.02 1.30 -2.07; Ta 0.94 -2.67 0.12; Ta 2.83 0.01 0.12; Pb 1.19 -0.84 2.45; Ta -1.85 1.31 -2.13; Ta 2.01 -1.42 -2.10; Ta -1.85 -2.81 0.22; Ta 2.03 2.68 0.22"}, "other site 1": {"energy_over_the_lowest_site_eV": 0.403, "nearest_neighbours_A": "1 Ta at 2.37, 1 Ta at 2.51, 1 Ta at 2.59", "height_over_the_clean_slab's_outermost_atom_A": 0.86, "most_displaced_atom_of_the_slab": "Pb, by 0.78 Å", "adatom's_Bader_charge_e": -0.88, "adatom's_Hirshfeld_moment_muB": 0.0, "change_in_the_work_function_eV": -0.05, "atoms_around_the_adatom_A": "Ru 0.00 0.00 0.00; Ta -1.10 -1.43 -1.54; Ta -1.37 1.51 -1.47; Ta 1.76 -1.18 -1.49; Pb 1.82 1.80 -0.75; Ta 0.22 0.12 -3.70"}}, "in_the_other_searches": {"RPBE": {"lowest site": {"place": "a threefold site", "nearest_neighbours_A": "1 Ta at 2.48, 2 Ta at 2.50", "size_of_the_adatom's_moment_muB": 0.0}, "saddle of the easiest hop": {"nearest_neighbours_A": "1 Ta at 2.30", "size_of_the_adatom's_moment_muB": 0.0}}}, "clean_surface": {"work_function_eV": {"r²SCAN+rVV10": 4.31, "PBEsol": 4.28, "RPBE": 4.02}, "top_layer's_d_band_centre_from_the_Fermi_level_eV": {"r²SCAN+rVV10": {"Ta": 1.12}}}, "free_atom": {"moment_muB": {"r²SCAN+rVV10": 4.0, "PBEsol": 4.0, "RPBE": 4.0}}, "notes_on_the_results": {"doubts": ["The search in r²SCAN+rVV10 ended with a site or path that DFT hadn't converged and that might change a barrier.", "The separate search in RPBE gave a lower barrier for exchange with a surface atom. Its saddle isn't quite r²SCAN+rVV10's, so the difference may be a missed path's, and not the functional's.", "At the saddle of the hop an atom far from the adatom has moved by 0.8 Å, so its energy probably depends on the cell's size."]}, "run_times": ["r²SCAN+rVV10 relaxation of a bulk metal in the DFT code (1 atoms): 12 s on 8 vCPUs (AMD EPYC).", "r²SCAN+rVV10 relaxation of a clean slab (64 atoms): 907 s on 16 vCPUs (AMD EPYC).", "search for sites and paths on the learned potential PET-MAD-S v1.6.0 (65 atoms): 944 s on 8 vCPUs (AMD EPYC).", "r²SCAN+rVV10 single points that steer the search in the DFT code, 9 runs (65 atoms): 250 to 2,136 s each on 16 vCPUs (AMD EPYC, Intel Xeon, Intel Xeon 6975P-C).", "search for sites and paths on the learned potential PET-MAD-S v1.6.0, corrected to the DFT points so far, 3 runs (65 atoms): 414 to 820 s each on 16 vCPUs (AMD EPYC).", "search for sites and paths on the learned potential PET-MAD-S v1.6.0, corrected to the DFT points so far, 11 runs (65 atoms): 471 to 1,346 s each on 8 vCPUs (AMD EPYC).", "r²SCAN+rVV10 points that settle a minimum, and its search for lower states, in the DFT code, 3 runs (65 atoms): 1,581 to 5,032 s each on 16 vCPUs (Intel Xeon).", "r²SCAN+rVV10 points that settle a saddle, and its search for lower states, in the DFT code, 5 runs (65 atoms): 1,355 to 6,786 s each on 16 vCPUs (AMD EPYC, AMD EPYC 9755, Intel Xeon, Intel Xeon Platinum 8488C).", "r²SCAN+rVV10 single point of a clean slab, with the search for lower states, in the DFT code (64 atoms): 1,310 s on 16 vCPUs (Intel Xeon).", "r²SCAN+rVV10 states of a free atom in the DFT code (1 atoms): 40 s on 8 vCPUs (AMD EPYC).", "r²SCAN+rVV10 single points for the adatom's vibrations in the DFT code, 2 runs (65 atoms): 611 to 725 s each on 16 vCPUs (Intel Xeon).", "PBEsol relaxation of a bulk metal in the DFT code (1 atoms): 8 s on 8 vCPUs (AMD EPYC).", "PBEsol relaxation of a clean slab, 2 runs (64 atoms): 69 to 686 s each on 16 vCPUs (Intel Xeon 6975P-C).", "PBEsol single point of a clean slab, with the search for lower states, in the DFT code (64 atoms): 719 s on 16 vCPUs (Intel Xeon).", "PBEsol states of a free atom in the DFT code (1 atoms): 14 s on 8 vCPUs (AMD EPYC).", "PBEsol points that settle a minimum, and its search for lower states, in the DFT code (65 atoms): 738 s on 16 vCPUs (AMD EPYC).", "PBEsol points that settle a saddle, and its search for lower states, in the DFT code, 2 runs (65 atoms): 1,755 to 2,718 s each on 16 vCPUs (AMD EPYC, Intel Xeon).", "RPBE relaxation of a bulk metal in the DFT code (1 atoms): 9 s on 8 vCPUs (AMD EPYC).", "RPBE relaxation of a clean slab, 2 runs (64 atoms): 67 to 762 s each on 16 vCPUs (Intel Xeon 6975P-C).", "RPBE single point of a clean slab, with the search for lower states, in the DFT code (64 atoms): 1,036 s on 16 vCPUs (Intel Xeon).", "RPBE states of a free atom in the DFT code (1 atoms): 16 s on 8 vCPUs (AMD EPYC).", "RPBE points that settle a minimum, and its search for lower states, in the DFT code, 3 runs (65 atoms): 819 to 1,435 s each on 16 vCPUs (Intel Xeon).", "RPBE points that settle a saddle, and its search for lower states, in the DFT code, 5 runs (65 atoms): 224 to 2,206 s each on 16 vCPUs (AMD EPYC, Intel Xeon).", "RPBE single points that steer the search in the DFT code, 5 runs (65 atoms): 143 to 740 s each on 16 vCPUs (AMD EPYC, Intel Xeon)."]}